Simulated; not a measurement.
{"formula": "CrCoAlB2", "space_group": "Amm2", "property": "magnetocrystalline anisotropy and orbital moments", "method": {"name": "r²SCAN with spin–orbit coupling, in the projected form, by second variation, summed by tetrahedra, without the spins' canting", "program": "dft", "known_error": "On 20 ferromagnetic metals in our tests, given their measured structures and orders, it had the measured easy direction for 16 and the anisotropy constant within a factor of two for 10, but another order can reverse its sign. r²SCAN has no unique form for spins that can tilt. On 60 random magnets with small cells, in the DFT code but with smearing, older PAW data and coarser k-meshes, the spin–orbit part in its multicollinear form, which we trust less, differed from the projected form's by a median of 21%, and had the other sign for 6."}, "notes": ["The anisotropy is for 0 K, and includes the dipolar energy. We haven't tested the orbital moments against measurements.", "The remaining notes are on the crystal's structure and ground state.", "r²SCAN puts the magnetic metals Cr, Fe and Co too low in energy beside many of their compounds, so one that has been made can seem unstable, most of all where that element is among its competing phases.", "r²SCAN can give a metal moments that are too large, or that the real one lacks, and can choose the wrong order."], "caution": "The crystal's structure or ground state is in some doubt; see the notes after the results.", "structure": {"cell": {"a": 2.916, "b": 2.888, "c": 10.992}, "sites": [["Cr", "2a", 0, 0, 0], ["Co", "2a", 0, 0, 0.3003], ["Al", "2b", 0.5, 0, 0.6522], ["B", "2b", 0.5, 0, 0.4433], ["B", "2b", 0.5, 0, 0.8551]], "relaxed_in": "r²SCAN", "starting_structure": "a calculated one from the Open Quantum Materials Database"}, "values": {"anisotropy_constant_MJ_per_m3": 0.34, "anisotropy_energy_meV_per_magnetic_atom": 0.05, "easy_axis": "a", "hard_axis": "[0 1 0.24]", "direction_is_clear_of_the_k_point_error": true, "orbital_moments_μB": {"spins along a": {"Co": 0.025}, "spins along [0 1 −0.28]": {"Co": 0.021}}}, "ground_state": {"method": "r²SCAN", "program": "dft", "energy_above_hull_meV_per_atom": 111, "magnetic_order": "antiferromagnetic", "kind_of_order_is_decided_in_this_method": false}, "notes_on_the_results": {"notes": ["In the calculated order, spins are opposed in half of the Co–Cr pairs at 2.63 Å and in all of the Co–Co pairs at 2.89 Å. The real crystal's pattern can be another.", "Spin–orbit coupling is added to the collinear state by second variation. In r²SCAN the spin moments within atomic spheres are Cr ±0.91, Co ±0.81 μB. The magnetic atoms are taken to be those of Cr and Co.", "The easiest direction is a. Spins along [0 1 −0.28] cost 0.050 meV per magnetic atom more, and along [0 1 0.24], the hardest, 0.055. The barrier between the first two is K = 0.344 MJ/m³, to within about 0.019 from the k-points and how they are summed. The order has less symmetry than the crystal, and this is for the domain whose spins are reversed by the shortest step along [0 1 −1] and kept by that along [011].", "In meV per magnetic atom, the energy along [0 1 −0.28] less that along a is made of +0.045 from spin–orbit coupling in second variation with smearing, +0.004 from removing the smearing and +0.000 from the dipolar fields between the atoms (without a sample's shape). Half the change in each element's spin–orbit energy is Cr −0.016, Co +0.061, Al +0.000, B +0.000. That splits what two elements cause together equally between them, and would add up to the first part if second order were exact.", "Orbital moments are means over a site's atoms, projected on orthogonalised (Löwdin) atomic orbitals, in second variation, and positive where parallel to the atom's spin.", "The dipolar part is summed over the spin density of the run without spin–orbit coupling. It leaves out each atom's field on itself, taking an atom to be all the points that lie nearest to it.", "In its projected form, r²SCAN sees the spin density only along the direction that is being tested, so a tilt of the spins away from that direction has no exchange field. Symmetry lets the spins cant when they lie along some of these directions. The projected form leaves out the energy of that canting, which can exceed the whole anisotropy, and reverse its sign.", "The finest k-mesh has 3,200 points. The directions' energies are summed on it by tetrahedra, which have no smearing but converge more slowly with the k-mesh. The density, the spin and orbital moments and the elements' shares have a Gaussian smearing of 0.1 eV. The PAW data and the cutoff, of 561 eV, are the defaults of the DFT code.", "The remaining notes are on the crystal's structure and ground state.", "Against the structure on which the magnetic orders were first compared, the lowest one's relaxation strains the crystal by up to 1.0% and shifts atoms by up to 0.07 Å."]}, "run_times": {"this_property": ["r²SCAN single point (10 atoms, 400 k-points, spin-polarised): 19 s on 4 vCPUs (Intel Xeon).", "NumPy and SciPy, dipolar sum over the spin density: 3 s on 4 vCPUs (Intel Xeon).", "r²SCAN single point with force-theorem magnetic anisotropy, continued from the converged state (10 atoms, 400 k-points, 3,200-point k-mesh for the non-self-consistent bands, spin-polarised): 5.7 min on 4 vCPUs (Intel Xeon).", "Together these used 24 vCPU-minutes."]}}